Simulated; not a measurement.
{"formula": "YGa3(BO3)4", "space_group": "R32", "property": "large polarons", "method": {"name": "r²SCAN, by Fröhlich's model and Feynman's solution of it, from the band masses, the Born charges and the vibrations at Γ", "program": "dft", "known_error": "In our tests on six simple semiconductors and halides, the electrons' coupling lay within 20% of the value that follows from measurements in five (listed by Devreese, arXiv:cond-mat/0004497) and was half of it in CuCl (whose measured phonon we took from memory), and holes, edges of d or f bands and compounds of Pb, Bi or Po weren't tested."}, "notes": ["Masses are in electron masses, at the polar phonons' energy from each band edge, and α is the Fröhlich coupling. The model leaves out short-range forces, which can trap a carrier whatever its α.", "Here k is in the reciprocal vectors of the cell that is given.", "The remaining notes are on the crystal's structure and ground state.", "The gap in r²SCAN is typically 20 to 30% too narrow, by our tests."], "structure": {"cell": {"a": 9.45, "c": 7.433}, "sites": [["Y", "3a", 0, 0, 0], ["Ga", "9d", 0.5511, 0, 0], ["B", "3b", 0, 0, 0.5], ["B", "9e", 0.4465, 0, 0.5], ["O", "9e", 0.5919, 0, 0.5], ["O", "9e", 0.8543, 0, 0.5], ["O", "18f", 0.0272, 0.2123, 0.1832]], "relaxed_in": "r²SCAN", "starting_structure": "a calculated one from the Materials Project"}, "values": {"electron_frohlich_coupling": 3.07, "electron_polaron_binding_meV": 172, "electron_polaron_mass_m_e": 1.1, "hole_frohlich_coupling": null, "hole_polaron_binding_meV": null, "hole_polaron_mass_m_e": null, "mean_longitudinal_polar_phonon_meV": 54}, "ground_state": {"method": "r²SCAN", "program": "dft", "energy_above_hull_meV_per_atom": 5, "magnetic_order": "none"}, "notes_on_the_results": {"notes": ["ε∞ is 3.33 and ε₀ is 14.1, and 1/ε∞ − 1/ε₀, as a mean over directions, is 0.227. The longitudinal polar modes that screen most lie between 13 and 177 meV. One mean stands for them only roughly.", "Electrons, at Γ: the conductivity mass is 0.57, and α uses ⟨√m⟩² = 0.57. Summed over the polar modes, α is 3.07, and with a mean phonon of 54 meV the length √(ħ/2mω) is 11.1 Å. The polaron is bound by 172 meV, and its mass is 1.1. Another valley at a point near k = (0, 0, 0.6), 0.13 eV further from the gap, is left out.", "Holes, at the zone-boundary point k = (0, 1, 0.5): the conductivity mass is 4.2, and α uses ⟨√m⟩² = 6.5. Summed over the polar modes, α is 10.64, and with a mean phonon of 52 meV the length √(ħ/2mω) is 3.4 Å. The polaron is bound by 774 meV, and its mass is 860. By direction and band, the masses run from about 3.7 to 17 or more, so one mass stands for them only roughly. The polaron's binding and mass are unsure, since so strongly coupled a carrier may well trap itself and hop, which a large polaron's model doesn't describe. None of these numbers for the holes counts as a value, since their band is so far from a parabola that the fitted conductivity mass may be far too light, and since in r²SCAN another valley at the zone-boundary point k = (0.5, 0.5, 0), or a flat stretch of the band, lies within 0.05 eV of their edge, and the model leaves that out."]}, "run_times": {"this_property": ["r²SCAN DFPT Γ-point phonons, permittivity and Born charges with their ground state (20 atoms, 54 k-points, further k-points of its own for the field's response): 78 s on 4 vCPUs (AMD EPYC 9R45).", "r²SCAN single point with band energies, 2 runs (20 atoms, 54 k-points, bands at 56 k-points): 10 to 12 s each on 16 vCPUs (AMD EPYC).", "r²SCAN single point with band energies, 6 runs (20 atoms, 54 k-points): from 9 s to 12 s (both of those: bands at 6 k-points) on 4 vCPUs (AMD EPYC), summing to 65 s.", "Together these used 15 vCPU-minutes."]}}